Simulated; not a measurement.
{"fragment": "SiF3N(CH3)2", "formula": "SiC2H6NF3", "face": "PtSi(011)", "about": "Part of a network of reactions for the thermal atomic layer deposition of PtSi on itself. The slab was cut from the crystal at rev-vdW-DF2's lattice (a = 5.657, b = 3.626, c = 5.967 Å), and is 8.2 Å thick, with its lowest 50% of atoms held and Si outermost. In rev-vdW-DF2 it had the lowest surface energy of 37 endings of 9 low-index faces that aren't polar, each in its smallest cell, at chemical potentials midway between those of the film's equilibria with its two neighbouring solids. In rev-vdW-DF2's tests of this slab with Cl, CO and an adatom, a finer k-mesh than the energies' moved an energy of adsorption by up to 0.02 eV (1.4%), and more held layers by 0.11 eV (9.7%), where the percentages are of those energies' mean size.", "method": "Plane-wave PAW DFT. rev-vdW-DF2 made the structures and vibrations, from starts that learned potentials proposed, and r²SCAN+rVV10, optB88-vdW and RPBE are single points on those structures. optB88-vdW is close kin to rev-vdW-DF2, so their agreement shows little, and RPBE has no dispersion, so it binds large fragments too weakly. A star marks what is adsorbed. Each fragment is alone in its cell on a clean face, where a film that grows is crowded and rough. Energies are electronic, with no zero-point energy unless they say so. The slab is Pt48Si48, with its lowest 48 atoms held, in a cell of 1.58 nm² by 25 Å, with a dipole correction. Its k-mesh is 2×2 shifted for structures and 2×2 shifted for energies, which are extrapolated from a Gaussian smearing of 0.2 eV. Each energy had a search for lower electronic states. rev-vdW-DF2's also tested for a magnet, and the other methods have spin only where it found one. Free molecules and solids were relaxed in rev-vdW-DF2 too, in cells and meshes of their own, and each method has one cutoff for them and the slab. Atoms count as bonded within 1.22 times the sum of their covalent radii plus 0.1 Å, and hollows of different stacking aren't told apart. Wavenumbers are with the slab held still, so by the reduced mass the stretch of a bond to one of its atoms is too low, by up to about half where that atom is much the lighter.", "search": "The learned potential PET-MAD relaxed 112 starts, which were made by bringing the free molecule down onto the face, so a form that lies behind a barrier isn't among them. It then tried 96 changes to the lowest. Another learned potential relaxed 144 more starts. DFT relaxed 4 of the proposed structures.", "known_errors": ["Against 9 binding energies of H, O and small molecules on Ru, Rh and Ir, derived from measurements, the mean absolute error was 0.33 eV (29% of the mean size) in rev-vdW-DF2, 0.49 (43%) in r²SCAN+rVV10, 0.33 (29%) in optB88-vdW and 0.29 (25%) in RPBE. In rev-vdW-DF2, all of them were too strong. RPBE's error is mostly that of NH₃ and two alkanes, which it binds too weakly or not at all. In rev-vdW-DF2, 7 differences between them of over 0.2 eV (0.61 on average) were 25% off, and 100% had the right sign. So rev-vdW-DF2 missed our pass mark (0.2 eV and 25%, with differences under 50% off and 85% right in sign). Trends between faces are barely tested. No measured case had a halogen, a precursor or a large ligand, or was on Mo or a compound.", "A random 75 early fragments were searched again, about three times as hard and from another seed. In rev-vdW-DF2 that found a state over 0.1 eV lower (3% of a mean formation energy) in 6 of them, by at most 0.8 eV. The larger ones among them had had about 50 to 65 starts on PET-MAD, where later ones have 112."], "adsorption_energy_eV": {"reaction": "SiF3N(CH3)2(g) → SiF3N(CH3)2*", "rev-vdW-DF2": -0.82, "r²SCAN+rVV10": -1.09, "optB88-vdW": -0.89, "RPBE": 0.25, "range": "1.34 eV, 176% of their mean size (0.27 eV without RPBE)", "signs": "differ, but only by RPBE's"}, "formation_energy_eV": {"reaction": "2 CH4(g) + NH3(g) + SiH4(g) + 3 HF(g) → SiF3N(CH3)2* + 6 H2(g)", "rev-vdW-DF2": -3.39, "r²SCAN+rVV10": -3.74, "optB88-vdW": -3.67, "RPBE": -1.4, "range": "2.34 eV, 77% of their mean size (0.35 eV without RPBE)", "signs": "agree"}, "desorption": {"about": "Whole, by detailed balance with an ideal gas, assuming that every collision sticks with no barrier, on 15 sites a nm². It may react sooner. The adsorbate's atoms vibrate harmonically on a rigid slab, with imaginary modes and those under 50 cm⁻¹ raised to that, which understates the entropy of what is loosely bound.", "°C": [200, 300, 400], "rev-vdW-DF2_zero_point_change_on_adsorbing_eV": 0.05, "free_energy_of_adsorption_at_10_Pa_eV": {"rev-vdW-DF2": [0.59, 0.87, 1.14], "r²SCAN+rVV10": [0.32, 0.6, 0.87], "optB88-vdW": [0.52, 0.8, 1.07]}, "log10_rate_constant_per_s": {"rev-vdW-DF2": [10.1, 11.4, 12.3], "r²SCAN+rVV10": [7.2, 9.0, 10.3], "optB88-vdW": [9.4, 10.8, 11.8], "range": [2.9, 2.4, 2.0]}, "unbound_at_this_structure_or_too_weakly_bound_for_a_rate_in": ["RPBE"]}, "in_rev-vdW-DF2": {"bonded": "N to 1 Si", "bonds_to_the_slab_Å": {"N5–Si(s)": [2.06]}, "own_bonds_Å": {"C1–N5": 1.51, "N5–C6": 1.51, "N5–Si10": 1.79, "Si10–F11": 1.58, "Si10–F12": 1.57, "Si10–F13": 1.57}, "bader_charge_e": -0.03, "bader_charges_e": {"C1": 0.23, "N5": -1.53, "C6": 0.23, "Si10": 3.24, "F11": -0.83, "F12": -0.85, "F13": -0.85}, "work_function_eV": {"clean": 5.07, "with_it": 4.31}, "largest_move_of_a_slab_atom_Å": 0.12, "wavenumbers_cm-1": "23 29 46 85 90 140 155 225 235 251 260 280 283 310 368 400 473 635 821 858 953 963 997 1080 1087 1155 1207 1389 1417 1422 1426 1443 1447 2935 2940 3021 3022 3026 3038", "poses_and_their_eV_above_it_on_the_structures_mesh": [["N to 1 Si", 0.0], ["N to 1 Si", 0.03]], "structure_Å": "C1 0.00 0.00 2.33; H2 0.86 -0.37 1.75; H3 0.18 -0.15 3.40; H4 -0.14 1.07 2.11; N5 -1.23 -0.77 1.91; C6 -1.02 -2.22 2.31; H7 -0.16 -2.61 1.74; H8 -0.82 -2.27 3.39; H9 -1.91 -2.81 2.05; Si10 -2.64 -0.11 2.79; F11 -2.29 -0.24 4.33; F12 -2.85 1.41 2.46; F13 -3.93 -0.97 2.52; Si(s) -1.51 -0.63 -0.13"}, "run_times": ["a search for a fragment's poses with the learned potential PET-MAD (109 atoms): 858 s on 16 vCPUs (AMD EPYC).", "relaxations with a learned potential, and not DFT (109 atoms): 27 s on one shared H100.", "rev-vdW-DF2 relaxation of a slab, 5 runs (96 to 109 atoms): 43 to 513 s each on 16 vCPUs (AMD EPYC, Intel Xeon).", "rev-vdW-DF2 single point on a slab, with a search for lower electronic states, 3 runs (96 to 109 atoms): 25 to 521 s each on 16 vCPUs (AMD EPYC, Intel Xeon).", "r²SCAN+rVV10 single point on a slab, with a search for lower electronic states, 2 runs (96 to 109 atoms): 137 to 575 s each on 16 vCPUs (AMD EPYC, Intel Xeon).", "optB88-vdW single point on a slab, with a search for lower electronic states, 2 runs (96 to 109 atoms): 42 to 48 s each on 16 vCPUs (AMD EPYC).", "RPBE single point on a slab, with a search for lower electronic states, 2 runs (96 to 109 atoms): 25 to 46 s each on 16 vCPUs (AMD EPYC, Intel Xeon).", "rev-vdW-DF2 force constants of an adsorbate by finite differences in the DFT code, 3 runs (109 atoms): 641 to 1,790 s each on 16 vCPUs (Intel Xeon)."]}